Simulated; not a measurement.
{"formula": "V4CrIr5", "space_group": "P4/mmm", "property": "relaxed structure and formation energy", "method": {"name": "r²SCAN", "program": "dft", "known_error": "On magnetic metals in our tests, it missed measured formation enthalpies by 0.08 eV per atom and volumes by 2% on average. Its competing phases and elements may have used any of our builds. Put on one zero, their energies agreed within 0.13 meV per atom in nine of ten, but about one magnetic run in fifty ended in another state."}, "notes": ["A learned potential took the relaxation's first steps, and DFT finished it. No distortion of lower symmetry was looked for, except any that an order of spins or orbitals brings, so the crystal may be unstable against one.", "The values with spin–orbit coupling rest on a further run, with no atom moved and the spins started along c. All the others leave it out.", "The hull is built from a list of measured and predicted phases of these elements, in the same method. Most of those were relaxed by a learned potential and then loosely by DFT, which in a few left the potential's cell as it was.", "In our tests the cohesive energies of 22 transition metals missed by 0.4 eV per atom on average, and a compound carries its elements' errors in proportion.", "The states at the Fermi level are averaged over about 0.1 eV.", "A label such as V1 counts that element's sites, in the structure's order.", "The formation energy is relative to bcc V, antiferromagnetic bcc Cr and fcc Ir.", "Our list of phases has no other structure of this formula, so none was compared.", "r²SCAN puts the magnetic metals Cr, Fe and Co too low in energy beside many of their compounds, so one that has been made can seem unstable, most of all where that element is among its competing phases. In our tests, the formation energies of CoSb, Co₂P, Zr₂Co, HfCo₂, FeGe, FeSi and Cr₃Si lay about 0.1 to 0.2 eV per atom above measured ones, but those of Pt's alloys with Cr or Fe (CrPt₃, FePt, FePt₃ and Fe₃Pt) lay about as far below.", "r²SCAN can give a metal moments that are too large, or that the real one lacks, and can choose the wrong order."], "structure": {"cell": {"a": 2.74, "c": 18.199}, "sites": [["V", "2g", 0, 0, 0.2004], ["V", "2g", 0, 0, 0.4001], ["Cr", "1a", 0, 0, 0], ["Ir", "1d", 0.5, 0.5, 0.5], ["Ir", "2h", 0.5, 0.5, 0.1029], ["Ir", "2h", 0.5, 0.5, 0.3004]], "relaxed_in": "r²SCAN", "before_relaxation": {"source": "a calculated one from the Alexandria database", "space_group": "P4/mmm", "cell": {"a": 2.736, "c": 18.408}, "sites": [["V", "2g", 0, 0, 0.199], ["V", "2g", 0, 0, 0.3996], ["Cr", "1a", 0, 0, 0], ["Ir", "1d", 0.5, 0.5, 0.5], ["Ir", "2h", 0.5, 0.5, 0.096], ["Ir", "2h", 0.5, 0.5, 0.2995]]}}, "values": {"formation_energy_eV_per_atom": -0.491, "energy_above_hull_meV_per_atom": 43, "cohesive_energy_eV_per_atom": 6.27, "band_gap_eV": 0.0, "states_at_fermi_level_per_eV_per_atom": 0.97, "unenhanced_sommerfeld_coefficient_mJ_per_K2_per_mol_of_atoms": 2.3, "density_g_per_cm3": 14.79, "volume_Å3_per_atom": 13.66, "magnetic_order": "antiferromagnetic", "kind_of_order_is_decided_in_this_method": true, "net_moment_μB_per_formula_unit": 0.0, "formation_energy_with_spin_orbit_eV_per_atom": -0.493, "band_gap_with_spin_orbit_eV": 0.0, "states_at_fermi_level_with_spin_orbit_per_eV_per_atom": 0.99, "dimensions_of_bonding": 3, "is_polar": false, "nearest_neighbours_Å": {"V–Ir": 2.63, "Cr–Ir": 2.69}, "neighbours": {"V1": "8 Ir (4 at 2.63 and 4 at 2.66 Å) and 4 V at 2.74 Å [cuboctahedron]", "V2": "8 Ir (4 at 2.65 and 4 at 2.66 Å) and 4 V at 2.74 Å [cuboctahedron]", "Cr": "8 Ir at 2.69 Å and 4 Cr at 2.74 Å [cuboctahedron]", "Ir1": "8 V at 2.66 Å and 4 Ir at 2.74 Å [cuboctahedron]", "Ir2": "4 V at 2.63 Å, 4 Cr at 2.69 Å and 4 Ir at 2.74 Å [cuboctahedron]", "Ir3": "8 V (4 at 2.65 and 4 at 2.66 Å) and 4 Ir at 2.74 Å [cuboctahedron]"}, "shortest_distances_of_other_pairs_Å": {"V–Cr": 3.65}, "lowest_mixture_of_other_formulas": [{"formula": "VIr", "space_group": "Cmmm", "share_of_atoms": 0.7, "formation_energy_eV_per_atom": -0.605, "structure_is_from": "the Materials Project"}, {"formula": "VIr3", "space_group": "P6_3/mmc", "share_of_atoms": 0.2, "formation_energy_eV_per_atom": -0.554, "structure_is_from": "the Materials Project"}, {"formula": "Cr", "share_of_atoms": 0.1}], "energy_above_that_mixture_meV_per_atom": 43}, "notes_on_the_results": {"notes": ["The VIr₃ in the mixture lies 19 meV per atom below a measured form, which is in space group Pm-3m (COD 1538096)."]}, "run_times": {"relaxation_and_ground_state": ["The learned potential PET-OMat, first guess at the structure, which DFT may not use (10 atoms): 9 s on 4 vCPUs (AMD EPYC).", "r²SCAN single point (10 atoms, 72 k-points, spin-polarised): 7.0 min on 4 vCPUs (Intel Xeon).", "r²SCAN relaxation, 5 runs (spin-polarised): from 17 s (10 atoms, 676 k-points, 4 steps) to 2.4 min (40 atoms, 121 k-points, 5 steps) on 16 vCPUs, summing to 4.7 min.", "r²SCAN single point, 8 runs (light settings): from 16 s (10 atoms, 242 k-points) to 66 s (20 atoms, 128 k-points, spin-polarised) on 4 vCPUs (Intel Xeon), summing to 5.3 min.", "r²SCAN single point, 9 runs (spin-polarised): from 12 s (20 atoms, 162 k-points, light settings) to 4.5 min (40 atoms, 324 k-points) on 16 vCPUs (AMD EPYC), summing to 8.3 min.", "r²SCAN single point with band energies (40 atoms, 324 k-points, bands at 85 k-points, spin-polarised): 5.2 min on 16 vCPUs (AMD EPYC).", "r²SCAN single point with density of states (40 atoms, 81 k-points, 648-point k-mesh for the density of states, spin-polarised): 88 s on 16 vCPUs (AMD EPYC).", "r²SCAN+SOC single point with density of states (40 atoms, 81 k-points, 648-point k-mesh for the density of states): 4.3 min on 16 vCPUs (AMD EPYC).", "Together these used 7.2 vCPU-hours."]}}